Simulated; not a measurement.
{"formula": "Pd9CuSb2", "space_group": "P4/mmm", "property": "relaxed structure and formation energy", "method": {"name": "r²SCAN", "program": "dft", "known_error": "On alloys and other crystals with few anions or none in our tests, it missed measured formation enthalpies by 0.05 eV per atom and volumes by 1.5% on average. Its competing phases and elements may have used any of our builds. Put on one zero, their energies agreed within 0.13 meV per atom in nine of ten, but about one magnetic run in fifty ended in another state."}, "notes": ["A learned potential took the relaxation's first steps, and DFT finished it. No distortion of lower symmetry was looked for, except any that an order of spins or orbitals brings, so the crystal may be unstable against one.", "The values with spin–orbit coupling rest on a further run, with no atom moved. All the others leave it out.", "The hull is built from a list of measured and predicted phases of these elements, in the same method. Most of those were relaxed by a learned potential and then loosely by DFT, which in a few left the potential's cell as it was.", "In our tests the cohesive energies of 22 transition metals missed by 0.4 eV per atom on average, and a compound carries its elements' errors in proportion.", "The states at the Fermi level are averaged over about 0.1 eV.", "A label such as Pd1 counts that element's sites, in the structure's order.", "The formation energy is relative to fcc Pd (ferromagnetic in r²SCAN, unlike the real metal; the moments lower that metal by about 10 meV per Pd atom), fcc Cu and rhombohedral Sb.", "Our list of phases has no other structure of this formula, so none was compared."], "structure": {"cell": {"a": 3.982, "c": 11.759}, "sites": [["Pd", "1a", 0, 0, 0], ["Pd", "2e", 0, 0.5, 0.5], ["Pd", "2g", 0, 0, 0.3327], ["Pd", "4i", 0, 0.5, 0.1584], ["Cu", "1c", 0.5, 0.5, 0], ["Sb", "2h", 0.5, 0.5, 0.3198]], "relaxed_in": "r²SCAN", "before_relaxation": {"source": "a calculated one from the Alexandria database", "space_group": "P4/mmm", "cell": {"a": 4.026, "c": 11.877}, "sites": [["Pd", "1a", 0, 0, 0], ["Pd", "2e", 0, 0.5, 0.5], ["Pd", "2g", 0, 0, 0.3331], ["Pd", "4i", 0, 0.5, 0.1589], ["Cu", "1c", 0.5, 0.5, 0], ["Sb", "2h", 0.5, 0.5, 0.3199]]}}, "values": {"formation_energy_eV_per_atom": -0.284, "energy_above_hull_meV_per_atom": 36, "cohesive_energy_eV_per_atom": 4.11, "band_gap_eV": 0.0, "states_at_fermi_level_per_eV_per_atom": 0.59, "unenhanced_sommerfeld_coefficient_mJ_per_K2_per_mol_of_atoms": 1.4, "density_g_per_cm3": 11.26, "volume_Å3_per_atom": 15.54, "magnetic_order": "none", "formation_energy_with_spin_orbit_eV_per_atom": -0.279, "band_gap_with_spin_orbit_eV": 0.0, "states_at_fermi_level_with_spin_orbit_per_eV_per_atom": 0.59, "dimensions_of_bonding": 3, "is_polar": false, "nearest_neighbours_Å": {"Pd–Cu": 2.73, "Pd–Pd": 2.73, "Pd–Sb": 2.75}, "neighbours": {"Pd1": "8 Pd at 2.73 Å and 4 Cu at 2.82 Å [cuboctahedron]", "Pd2": "8 Pd (4 at 2.80 and 4 at 2.82 Å) and 4 Sb at 2.91 Å [cuboctahedron]", "Pd3": "8 Pd (4 at 2.80 and 4 at 2.86 Å) and 4 Sb at 2.82 Å [cuboctahedron]", "Pd4": "8 Pd (2 at 2.73, 4 at 2.82 and 2 at 2.86 Å), 2 Cu at 2.73 Å and 2 Sb at 2.75 Å [cuboctahedron]", "Cu": "12 Pd (8 at 2.73 and 4 at 2.82 Å) [cuboctahedron]", "Sb": "12 Pd (4 at 2.75, 4 at 2.82 and 4 at 2.91 Å) [cuboctahedron]"}, "shortest_distances_of_other_pairs_Å": {"Cu–Sb": 3.76, "Cu–Cu": 3.98, "Sb–Sb": 3.98}, "lowest_mixture_of_other_formulas": [{"formula": "Pd5Sb", "space_group": "C2/m", "share_of_atoms": 0.533, "formation_energy_eV_per_atom": -0.315, "structure_is_by_analogy": true}, {"formula": "Pd20Sb7", "space_group": "R-3", "share_of_atoms": 0.3, "formation_energy_eV_per_atom": -0.439, "structure_is_from": "the Materials Project"}, {"formula": "PdCu", "space_group": "Pm-3m", "share_of_atoms": 0.167, "formation_energy_eV_per_atom": -0.124, "structure_is_from": "the Materials Project"}], "energy_above_that_mixture_meV_per_atom": 36}, "notes_on_the_results": {"notes": ["The relaxed crystal is itself among the listed phases, one from Alexandria.", "No lower state came from starting with parallel or opposed spins."]}, "run_times": {"relaxation_and_ground_state": ["The learned potential PET-MAD, first guess at the structure, which DFT may not use (12 atoms): 12 s on 4 vCPUs (AMD EPYC).", "r²SCAN single point, 9 runs (12 atoms): from 8 s (50 k-points, spin-polarised) to 17 s (243 k-points, spin-polarised, light settings) on 4 vCPUs (AMD EPYC), summing to 1.9 min.", "r²SCAN single point, 3 runs (24 atoms, spin-polarised, light settings): from 13 s (100 k-points) to 21 s (128 k-points) on 16 vCPUs (AMD EPYC), summing to 48 s.", "r²SCAN relaxation (12 atoms, 196 k-points, 5 steps): 7 s on 16 vCPUs (AMD EPYC).", "r²SCAN single point with band energies (12 atoms, 256 k-points, bands at 126 k-points): 16 s on 16 vCPUs (AMD EPYC).", "r²SCAN single point with density of states (12 atoms, 150 k-points, 1,200-point k-mesh for the density of states): 13 s on 16 vCPUs (AMD EPYC).", "r²SCAN+SOC single point with density of states (12 atoms, 150 k-points, 1,200-point k-mesh for the density of states): 29 s on 16 vCPUs (AMD EPYC).", "Together these used 38 vCPU-minutes."]}}